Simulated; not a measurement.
{"formula": "Ti2NiGa", "space_group": "P4/mmm", "property": "Bader charges", "method": {"name": "r²SCAN, with Bader's analysis of the density", "program": "our DFT code", "known_error": "In our tests on over 100 crystals, our DFT code's and VASP's mean charges of an element differed by 0.01 e in the median, and by about 0.3 e at most, in perchlorates, where our DFT code's match a calculation with all the electrons."}, "notes": ["A Bader charge is not an oxidation state: in a salt it's usually smaller, and in an alloy it also counts how the atoms share the space.", "Our own script averages the atoms' charges, and gives any maximum of the density on a bond between two like atoms of a non-metal or metalloid to those atoms.", "Electrons between the atoms, as in an electride, count as an atom's unless the density has a maximum there.", "The remaining notes are on the crystal's structure and ground state.", "r²SCAN can give a metal moments that are too large, or that the real one lacks, and can choose the wrong order."], "caution": "The crystal's structure or ground state is in some doubt; see the notes after the results.", "structure": {"cell": {"a": 2.756, "c": 7.598}, "sites": [["Ti", "2g", 0, 0, 0.2297], ["Ni", "1c", 0.5, 0.5, 0], ["Ga", "1d", 0.5, 0.5, 0.5]], "relaxed_in": "r²SCAN", "starting_structure": "a calculated one from the Alexandria database"}, "values": {"mean_charges_e": {"Ti": 1.12, "Ni": -1.28, "Ga": -0.97}, "mean_basin_volumes_Å3": {"Ti": 11.0, "Ni": 16.6, "Ga": 19.1}}, "ground_state": {"method": "r²SCAN", "program": "our DFT code", "energy_above_hull_meV_per_atom": 78, "magnetic_order": "ferrimagnetic", "kind_of_order_is_decided_in_this_method": false}, "notes_on_the_results": {"notes": ["The remaining notes are on the crystal's structure and ground state.", "The magnetic order is undecided, since most of the net moment is that of Ni spins, alone or in chains or layers, on which the other spins' couplings largely cancel, and no order was obtained that differs only in that these alternate."]}, "run_times": {"this_property": ["Our DFT code, r²SCAN single point with Bader charges (4 atoms, 3,468 k-points, spin-polarised): 1.9 min on 4 vCPUs (AMD EPYC)."]}}